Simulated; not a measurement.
{"formula": "Si", "crystal": "Si", "space_group": "Fd-3m", "property": "how much a point defect lowers the lattice thermal conductivity", "of": {"defect": "Rh on Si's site", "site": "8a (0.125, 0.125, 0.125)", "charge": -1, "unpaired_electrons": 0, "guest's_distance_from_that_site_in_r²SCAN_Å": 0.26, "masses_amu": {"Rh": 102.9, "Si": 28.1}, "1e20_per_cm3_as_percent_of_the_atoms": 0.2}, "series": ["Defects on Si's site in Si, at a charge of −1, as scatterers of heat", "Rh on Si's site in Si, at each charge, as a scatterer of heat", "Rh on Si's site in different crystals, at a charge of −1, as a scatterer of heat"], "method": {"programs": "VASP 6.6.1 for the forces, phono3py 4.13 for three-phonon scattering and the Boltzmann equation, FourPhonon 1.3 for four-phonon scattering, and our own scripts for the sum over the three lowest branches, isotope scattering (by Tamura's formula), relaxations, force constants and T-matrix", "steps": ["The defect's spin and starting structure were taken from a separate search of ours in VASP, among several structures. By that search's energies in r²SCAN, set against HSE06's band edges, this is its stable charge for Fermi levels from 1.09 to 1.14 eV above the valence-band top, in a gap of 1.14 eV.", "It was relaxed in r²SCAN in supercells of 64 and 216 sites, and from r²SCAN's structure in HSE06 and in PBEsol in 64, each at that method's own lattice constants, in a uniform background charge. Since one k-point can distort a defect in the small supercell, r²SCAN relaxed it there with 4 symmetric ones, and the force that one alone then leaves was taken out of the other two methods' first relaxations. Its distances and stretching constants are given for the large supercell in r²SCAN, and for the small one in the other two.", "In each of those, force constants were calculated for the guest and its first neighbours, and for any far-moved or spin-bearing atoms and their neighbours, by moves of ±0.02 Å, with symmetry used for equivalent atoms. HSE06 and PBEsol take the change from the small supercell to the large one from r²SCAN. Further out, to about 11 Å, the change in the force constants comes from the defect's strain and the pure crystal's third-order constants.", "Each phonon's rate of scattering is the T-matrix's, which holds to all orders for one defect in an endless crystal (after Mingo and others, 2010). It's averaged over the defect's orientations, multiplied by the concentration, and added to the phonon's other rates. A rate that is given for a frequency is a weighted mean over the phonons within about 12% of it, each scaled to it as the fourth power (or within about 20% and as the square, for the pure crystal's). So near a sharp resonance it can be far from the rate at that very frequency. Mass and bonds interfere, so their separate parts don't add up to the whole. A resonance here is a frequency at which one scattering channel's phase shift rises through an odd multiple of π/2, where that channel scatters as strongly as it can. It may be sharp or very broad, and is counted only if the shift goes on by at least 0.1π before it falls back. The shifts are found with the crystal's spectrum smoothed over about 0.2% of its highest frequency, so a resonance that needs a sharper feature of that spectrum, such as a flat band's edge, isn't counted. In 200 tests on coarser grids of frequencies and wavevectors, 96% gave the same result within 3%. In the others the lowest resonance moved by up to 60%, or was found on only one grid.", "The pure crystal was relaxed in each method, at 0 K and with no thermal expansion. HSE06's was relaxed in r²SCAN with the hybrid's change in the forces and stress added, as found in a supercell of 64 atoms.", "Its harmonic force constants come from moving each atom by ±0.02 Å, in r²SCAN in a supercell of 216 atoms. HSE06's and PBEsol's are those, plus the method's own difference from r²SCAN in 64 atoms. Each supercell has one k-point, away from Γ, and a cutoff of 420 eV.", "Its third- and fourth-order constants were fitted to the forces in small, randomly shaken supercells, in r²SCAN and in PBEsol. HSE06 has no fit of its own. It takes r²SCAN's, with the third order multiplied by 1.02, the ratio of the two methods' cubic forces in one shaken supercell.", "The conductivity is the lattice's alone, with three-phonon, four-phonon and natural isotope scattering, and is a mean over directions unless one is named. Relaxation times were summed over a mesh of 29,791 wavevectors, except in the three lowest branches, which our own script summed over 6,000 distinct ones that crowd towards Γ. There the three- and four-phonon rates are interpolated, with the three-phonon ones near Γ calculated on meshes two and four times as fine. For longer waves than were calculated, both are taken to fall as the square of the frequency. What the full solution of the Boltzmann equation adds to the relaxation times' result was taken from a mesh of 9,261 wavevectors, and the tunnelling between branches was added."], "known_error": "This method missed our pass mark against measurements at 300 K. For 11 impurities that give few free carriers, r²SCAN's added thermal resistivity is typically off by a factor of 1.6, either way, where the mark was 1.5. The worst three are off by 2.5 to 3, and the conductivity itself typically by 22%. Of 21 pairs of their samples that differ clearly, 15 are in the right order. A twelfth impurity gave no result. It's much worse for dopants that give free carriers. For five in Si, 3C-SiC and GaN, the measured added resistivity is typically four times r²SCAN's, and can be far more, probably because the carriers' own scattering is left out. So these values aren't those of a crystal with that many free carriers. The change in the force constants is cut off beyond the nearest atoms, in every method alike. Against r²SCAN's own forces for a frozen sound wave, on ten dopants, that put the bonds' part of the scattering off by about 10% in the middle of the acoustic band, and by a typical factor of 1.5 (2.7 at worst) at the lowest frequencies tested, either way. Against published calculations of 12 defects, r²SCAN's added resistivity is within 40% for nine. For three shallow dopants it's about two to four times smaller than theirs, which we haven't explained."}, "results": {"r²SCAN": {"mean_conductivity_at_300_K_without_free_carriers_W_per_m_K": {"pure": 159, "1e17 per cm³": 156, "1e18 per cm³": 142, "1e19 per cm³": 102, "1e20 per cm³": 42.9, "1e21 per cm³": 11.0}, "defects_per_cm3_that_lower_it_by": {"a tenth": 9.5e+17, "half": 2.4e+19}, "with_1e20_defects_per_cm3": {"fall_at_300_K_percent": 73, "added_thermal_resistivity_at_300_K_m_K_per_kW": 17, "conductivity_at_300_K_with_part_of_the_scattering_W_per_m_K": {"the change of mass alone": 78.6, "the change of the bonds alone": 53.3}, "other_conductivities_W_per_m_K": {"at 200 K": {"pure": 285, "with_defects": 54.2}, "at 400 K": {"pure": 110, "with_defects": 36.4}, "at 600 K": {"pure": 67.1, "with_defects": 28.2}, "with boundaries that limit free paths to 20 nm, at 300 K": {"pure": 17.9, "with_defects": 12.0}, "with boundaries that limit free paths to 100 nm, at 300 K": {"pure": 46.2, "with_defects": 20.6}, "with boundaries that limit free paths to 1000 nm, at 300 K": {"pure": 95.0, "with_defects": 27.6}}, "below_which_half_of_the_heat_is_carried_by_relaxation_times_at_300_K": {"frequency_THz": {"pure": 3.1}, "free_path_nm": {"pure": 370}}, "mean_scattering_rates_of_phonons_at_300_K_per_ns": {"1 THz": {"by_the_defects": 3.0, "by_their_mass_alone": 0.22, "by_their_bonds_alone": 2.6, "in_the_pure_crystal": 0.95}, "1.5 THz": {"by_the_defects": 39, "by_their_mass_alone": 1.4, "by_their_bonds_alone": 27, "in_the_pure_crystal": 2.5}, "2 THz": {"by_the_defects": 600, "by_their_mass_alone": 7.0, "by_their_bonds_alone": 330, "in_the_pure_crystal": 5.5}, "3 THz": {"by_the_defects": 290, "by_their_mass_alone": 210, "by_their_bonds_alone": 120, "in_the_pure_crystal": 14}, "4 THz": {"by_the_defects": 160, "by_their_mass_alone": 93, "by_their_bonds_alone": 100, "in_the_pure_crystal": 41}, "6 THz": {"by_the_defects": 120, "by_their_mass_alone": 55, "by_their_bonds_alone": 87, "in_the_pure_crystal": 53}}}, "lowest_resonance": {"frequency_THz": 1.9}, "the_guest's_neighbours": [{"to": "1 Si", "distance_Å": 2.28, "stretching_constant_eV_per_Å2": 10.2}, {"to": "2 Si", "distance_Å": 2.29, "stretching_constant_eV_per_Å2": 8.9}, {"to": "1 Si", "distance_Å": 2.32, "stretching_constant_eV_per_Å2": 9.4}], "Si's_neighbours_in_the_pure_crystal": [{"to": "4 Si", "distance_Å": 2.36, "stretching_constant_eV_per_Å2": 7.8}], "principal_stiffnesses_against_moving_that_atom_alone_eV_per_Å2": {"Rh": [13.4, 14.1, 20.2], "Si in the pure crystal": [13.8, 13.8, 13.8]}}, "HSE06": {"no_result": "Its force constants in HSE06, in the small supercell, leave one distortion unstable, but relaxing along that gained under 1 meV. So either its well is too flat for these force constants to resolve, or the single k-point has softened it, and no harmonic scattering rates can be given."}, "PBEsol": {"no_result": "In r²SCAN the defect relaxed to different structures in the two supercells, with an atom 0.26 Å apart, so the small supercell's force constants in PBEsol can't be corrected for its size."}}, "agreement": "Fewer than two methods gave a result, so there's nothing to compare.", "structure": {"host": {"cell_in_Å": {"r²SCAN": {"a": 5.44}, "HSE06": {"a": 5.432}, "PBEsol": {"a": 5.436}}, "sites_in_r²SCAN": [["Si", "8a", 0.125, 0.125, 0.125]], "origin_choice": 2, "starting_structure": "a measured one from the Crystallography Open Database"}, "the_guest's_place_in_r²SCAN_as_fractions_of_the_cell": [0.121, 0.171, 0.129], "nearby_atoms_in_r²SCAN_in_Å_from_the_guest_with_x_along_a_and_y_in_the_plane_of_a_and_b": [["Rh", 0.0, 0.0, 0.0], ["Si", 1.47, 0.93, -1.47], ["Si", 1.27, -1.5, 1.18], ["Si", -1.18, -1.5, -1.27], ["Si", -1.46, 1.04, 1.46], ["Si", 2.72, 2.4, -0.06], ["Si", 0.06, 2.4, -2.72], ["Si", -0.03, 2.44, 2.7], ["Si", -2.7, 2.44, 0.02], ["Si", -2.64, -0.25, -2.69], ["Si", 2.69, -0.25, 2.64], ["Si", -2.64, -2.91, -0.02], ["Si", 0.02, -2.91, 2.64], ["Si", -2.8, -0.25, 2.8], ["Si", 0.03, -2.93, -2.72], ["Si", 2.72, -2.93, -0.03], ["Si", 2.85, -0.27, -2.85]]}, "notes": {"on all the methods": ["These values are for this defect alone, spread at random, with no clusters or precipitates. The higher concentrations may be far more than the crystal can dissolve.", "A charged defect comes with free carriers or with other defects that balance its charge, and their own scattering is left out, as is any heat that carriers conduct. For a shallow dopant, the free carriers can scatter more than the dopant does.", "Spin–orbit coupling is left out.", "In r²SCAN, the added resistivity at 1e20 per cm³ changes by 2.8% without the finest mesh of wavevectors, by relaxation times.", "The pure crystal's own force constants and scattering rates were calculated once beforehand, in 83 core-hours, which the runs below leave out.", "VASP prints its BRMIX warning once in a charged cell's first, rough run, since that starts from neutral atoms' density. That one is harmless."], "on r²SCAN": ["So only the large supercell's force constants are used."]}, "run_times": ["r²SCAN relaxation in VASP, 5 runs (64 to 216 atoms): 592 to 1,714 s each on 32 vCPUs (AMD EPYC, Intel Xeon).", "r²SCAN relaxation in VASP (64 atoms): 56 s on 16 vCPUs (Intel Xeon).", "r²SCAN force constants in VASP, 3 runs (64 atoms): 212 to 2,703 s each on 16 vCPUs (AMD EPYC, Intel Xeon).", "the change in the force constants, and the supercell's stability, 7 runs: 1 to 2 s each on 4 vCPUs (AMD EPYC, Intel Xeon).", "r²SCAN force constants in VASP, 4 runs (216 atoms): 1,140 to 1,988 s each on 32 vCPUs (AMD EPYC, Intel Xeon).", "the T-matrix, and the Boltzmann equation in phono3py: 361 s on 16 vCPUs (AMD EPYC).", "the scattering's phase shifts, for any resonances: 70 s on 16 vCPUs (AMD EPYC).", "HSE06 relaxation in VASP, 5 runs (64 atoms): 242 to 1,585 s each on 16 vCPUs (AMD EPYC, Intel Xeon).", "HSE06 force constants in VASP, 2 runs (64 atoms): 1,911 to 2,225 s each on 16 vCPUs (AMD EPYC).", "PBEsol relaxation in VASP, 4 runs (64 atoms): 27 to 272 s each on 16 vCPUs (AMD EPYC, Intel Xeon).", "PBEsol force constants in VASP, 3 runs (64 atoms): 150 to 753 s each on 16 vCPUs (AMD EPYC, Intel Xeon).", "PBEsol relaxation in VASP, 2 runs (64 atoms): 171 to 279 s each on 32 vCPUs (AMD EPYC, Intel Xeon)."]}